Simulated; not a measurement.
{"formula": "MgZnSe2", "space_group": "P-4m2", "property": "Seebeck coefficient against doping and temperature", "of": {"carriers": "holes"}, "method": {"name": "Boltzmann equation at a constant relaxation time, on r²SCAN's bands with spin–orbit coupling and without rVV10", "program": "The DFT code and BoltzTraP2 26.3.1"}, "notes": ["BoltzTraP2 interpolated the bands from 153 k-points that symmetry leaves distinct, and misses further points near the edges by about 1 meV.", "Each mass is that of one parabolic band with as many holes and the same conductivity or Seebeck coefficient.", "The values without an axis are for grains of all orientations side by side.", "While one sign of carrier conducts, the coefficient depends on how the relaxation time changes with energy, and not on its length. The second set of values has scattering in proportion to the density of states, which in doped crystals missed measurements by more, nearly always falling short, and sometimes had the wrong sign.", "Doping only moves the Fermi level in the static crystal's bands, which is crude at 10²¹ per cm³. Phonon drag and polarons are left out, and whether the crystal can be so doped or so heated isn't calculated.", "The remaining notes are on the crystal's structure and ground state.", "The gap in r²SCAN+rVV10 is typically 20 to 30% too narrow, by our tests."], "caution": "Some of these results are doubtful; see the notes after them.", "values": {"net_doping_per_cm3": [1e+18, 1e+19, 1e+20, 1e+21], "seebeck_coefficient_microvolt_per_K": {"300 K": [550, 354, 172, 59], "600 K": [655, 458, 266, 114], "900 K": [722, 524, 330, 160]}, "seebeck_coefficient_with_scattering_by_density_of_states_microvolt_per_K": {"300 K": [481, 288, 118, 25], "600 K": [584, 386, 198, 58], "900 K": [644, 446, 253, 91]}, "seebeck_coefficient_by_axis_microvolt_per_K": {"a": {"300 K": [550, 354, 172, 59], "600 K": [656, 458, 267, 116], "900 K": [724, 527, 332, 163]}, "c": {"300 K": [551, 354, 172, 58], "600 K": [654, 456, 264, 111], "900 K": [717, 519, 324, 151]}}, "conductivity_over_relaxation_time_1e18_per_ohm_m_s": {"300 K": [0.028, 0.28, 2.7, 23], "600 K": [0.025, 0.25, 2.5, 23], "900 K": [0.024, 0.24, 2.3, 22]}, "conductivity_over_relaxation_time_by_axis_1e18_per_ohm_m_s": {"a": {"300 K": [0.029, 0.29, 2.8, 24], "600 K": [0.026, 0.26, 2.6, 23], "900 K": [0.025, 0.25, 2.4, 23]}, "c": {"300 K": [0.026, 0.26, 2.5, 21], "600 K": [0.024, 0.24, 2.3, 21], "900 K": [0.022, 0.22, 2.1, 20]}}, "fermi_level_below_the_valence_band_top_eV": {"300 K": [-0.09, -0.03, 0.04, 0.2], "600 K": [-0.25, -0.13, -0.01, 0.18], "900 K": [-0.44, -0.26, -0.08, 0.16]}, "conductivity_mass_in_electron_masses": {"300 K": [1.0, 1.0, 1.0, 1.2], "600 K": [1.1, 1.1, 1.1, 1.2], "900 K": [1.2, 1.2, 1.2, 1.3]}, "seebeck_mass_in_electron_masses": {"300 K": [1.6, 1.6, 1.6, 2.0], "600 K": [1.8, 1.8, 1.8, 2.1], "900 K": [2.0, 2.0, 2.0, 2.2]}, "highest_power_factor_over_relaxation_time_1e10_W_per_m_K2_s": {"300 K": 8.5, "600 K": 29, "900 K": 55}, "doping_at_that_power_factor_per_cm3": {"300 K": 2e+20, "600 K": 1e+21, "900 K": 1e+21}, "seebeck_coefficient_at_that_power_factor_microvolt_per_K": {"300 K": 117, "600 K": 114, "900 K": 160}, "gap_of_these_bands_eV": 2.36}, "structure": {"cell": {"a": 4.08, "c": 5.817}, "sites": [["Mg", "1a", 0, 0, 0], ["Zn", "1c", 0.5, 0.5, 0.5], ["Se", "2g", 0, 0.5, 0.2629]], "relaxed_in": "r²SCAN+rVV10", "starting_structure": "an ordered model of a disordered alloy, made by putting other elements into a structure from the Materials Project or the Crystallography Open Database and relaxing it with the learned potential PET-OMat"}, "ground_state": {"method": "r²SCAN+rVV10", "program": "dft", "energy_above_hull_meV_per_atom": 30, "magnetic_order": "none"}, "notes_on_the_results": {"notes": ["The bands have a gap of 2.36 eV, against a gap of 2.48 eV without spin–orbit coupling.", "Within 0.3 eV of their top, the valence bands have maxima at Γ (one valley, shared by 2 bands).", "The highest power factor is sought among the dopings of 10¹⁷ to 10²¹ per cm³ that give the coefficient the carriers' own sign, and leave the Fermi level within 0.5 eV of the gap. At 600 and 900 K it is still rising at one of those limits.", "The remaining notes are on the crystal's structure and ground state.", "Another structure of this formula, one from Alexandria in space group Pna2_1, lies 6 meV per atom below the crystal."], "on_the_method": {"known_error": "In our only tests with gaps over 1 eV in r²SCAN, on three oxides and TiCoSb, whose gaps reach 2.2 eV, it fell short of all 14 measured coefficients, typically by a third."}}, "run_times": {"this_property": ["r²SCAN single point, 2 runs (4 atoms): 5 s (96 k-points) and 6 s (392 k-points) on 4 vCPUs (AMD EPYC).", "r²SCAN single point with band energies, 2 runs (4 atoms, 96 k-points): 4 s (bands at 3 k-points) and 8 s (bands at 78 k-points) on 4 vCPUs (AMD EPYC).", "r²SCAN+SOC single point with band energies, 4 runs (4 atoms, 96 k-points): from 10 s (bands at 3 k-points) to 23 s (bands at 80 k-points) on 4 vCPUs (AMD EPYC), summing to 57 s.", "BoltzTraP2, band interpolation and Boltzmann transport (4 atoms, 12 bands, 153 irreducible k-points): 17 s on 4 vCPUs (AMD EPYC).", "BoltzTraP2, band interpolation and search for valleys (4 atoms, 12 bands, 153 irreducible k-points): 17 s on 4 vCPUs (AMD EPYC).", "Together these used 7.6 vCPU-minutes."]}}